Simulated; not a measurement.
{"formula": "Pd2Si", "space_group": "P-62m", "property": "relaxed structure and ground state", "method": {"name": "vdW-DF3-opt2", "program": "VASP 6.6.1", "in_general": "The crystal is relaxed with density functional theory in VASP, a plane-wave PAW code, using vdW-DF3-opt2, a nonlocal van der Waals functional, with spin. DFT starts from a learned potential's guess (PET-MAD or PET-OMat) where that lies near the starting structure, and from the starting structure too where the guess goes far. A few collinear magnetic orders are tried wherever a moment survives, and the relaxation keeps the starting symmetry unless such an order lowers it. All this is at 0 K, for perfectly ordered crystals, without zero-point energy, spin–orbit coupling or a Hubbard U. VASP gives the energies, forces and stresses, and our own optimiser moves the atoms and the cell, with the stress corrected for the finite cutoff."}, "structure": {"cell": {"a": 6.483, "c": 3.509}, "sites": [["Pd", "3f", 0.394, 0, 0], ["Pd", "3g", 0.7352, 0, 0.5], ["Si", "1a", 0, 0, 0], ["Si", "2d", "1/3", "2/3", 0.5]], "relaxed_in": "vdW-DF3-opt2", "starting_structure": "a measured one from the Crystallography Open Database", "before_relaxation": {"space_group": "P-62m", "cell": {"a": 6.496, "c": 3.433}, "sites": [["Pd", "3f", 0.3938, 0, 0], ["Pd", "3g", 0.7364, 0, 0.5], ["Si", "1a", 0, 0, 0], ["Si", "2d", "1/3", "2/3", 0.5]]}}, "values": {"volume_Å3_per_atom": 14.19, "density_g_per_cm3": 9.4, "formation_energy_eV_per_atom": -0.687, "band_gap_eV": 0.0, "magnetic_order": "none"}, "measured": ["Measured at an unlisted temperature: a = 6.496 Å and c = 3.433 Å (Acta Chemica Scandinavica 20, 2381, 1966; COD 9017376). The relaxed volume is 1.8% larger. In the measured cell, the relaxed fractional coordinates put every atom within 0.01 Å of its measured place."], "notes_on_the_results": {"notes": ["Relaxed Pd₂Si: space group P-62m, 9 atoms in the primitive cell, 14.19 Å³ per atom, 9.40 g/cm³", "Neighbours: Pd1 has 5 Si (1 at 2.55 and 4 at 2.66 Å) and 6 Pd (2 at 2.82 and 4 at 2.86 Å). Pd2 has 4 Si (2 at 2.41 and 2 at 2.45 Å) and 8 Pd (2 at 2.82, 4 at 2.86 and 2 at 2.97 Å) [distorted cuboctahedron]. Si1 has 9 Pd (6 at 2.45 and 3 at 2.55 Å) [tricapped trigonal prism]. Si2 has 9 Pd (3 at 2.41 and 6 at 2.66 Å). The shortest Si–Si distance is 3.51 Å.", "Formation energy: −0.687 eV per atom, from fcc Pd (space group Fm-3m, ferromagnetic in vdW-DF3-opt2, unlike the real metal) and Si (space group Fd-3m).", "Magnetism: no moments. No lower state came from starting with parallel spins.", "Band gap (vdW-DF3-opt2): none, so it is a metal. Its electrons could fill whole bands, but these overlap the next by at least 1.66 eV. The density of states at the Fermi level, averaged over about 0.1 eV, is 0.21 per eV per atom."]}, "run_times": {"this_calculation": ["VASP, vdW-DF3-opt2 single point, 4 runs (9 atoms): from 26 s (45 k-points, spin-polarised, light settings) to 72 s (432 k-points) on 16 vCPUs (AMD EPYC), summing to 3.5 min.", "The learned potential PET-OMat, finite-difference Hessian to precondition DFT's relaxation, 2 runs (9 atoms): 9 s each on 4 vCPUs (AMD EPYC).", "VASP, vdW-DF3-opt2 relaxation, 2 runs (9 atoms): 2.6 min (225 k-points, 4 steps) and 3.6 min (432 k-points, 3 steps) on 16 vCPUs (AMD EPYC).", "VASP, vdW-DF3-opt2 single point with band energies (9 atoms, 396 k-points, bands at 98 k-points): 2.2 min on 16 vCPUs (AMD EPYC).", "Together these used 3.2 vCPU-hours."]}}